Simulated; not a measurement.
{"material": "amorphous Nb₆₇Ta₁₄Ga₁₀Ti₉ oxide", "family": "optical oxide films and glasses", "design": {"base": "Nb", "second": "Ti", "second_percent": 9, "third": "Ga", "third_percent": 10, "fourth": "Ta", "fourth_percent": 14}, "nominal_atomic_percent": {"Ga": 2.98, "Nb": 19.97, "O": 70.19, "Ta": 4.17, "Ti": 2.68}, "method": "One cell of this glass, which learned potentials quenched from the melt and DFT then relaxed. One cell's values scatter about the glass's. Springs kept the hot anions from pairing. So fast a quench leaves more disorder than a real glass has, and the composition may really crystallise or unmix. VASP then calculated the cells in r²SCAN+rVV10 at one k-point, without spin. A cell counts as relaxed if no force is over 0.15 eV/Å. A learned potential proposes how the ions follow a strain or a field, and directions in which it slides are pinned. That can leave one cell's modulus a fifth too high. The moduli are Voigt's averages, an upper bound. Neighbours are counted within 1.32 times the cation's usual distance to its three nearest anions, and their means are over the cations. The mean bond length averages each kind of bond's median. The formation energy is from the elements' crystals and molecules, whose runs had their own cutoff and k-meshes, with no correction. The electrons' responses are plain r²SCAN's. The spectrum is of independent electrons on a finer mesh, with the empty bands raised by HSE06's shift. Tauc's line is fitted where α is 30,000 to 200,000 per cm, and no gap is given where it ends well below the cells' lowest transitions. The index is at 633 nm, from ε∞ in a finite field, with that spectrum's dispersion.", "check_against_measurements": {"summary": "Against measurements on dense films and bulk glasses of oxides and oxynitrides, this method's mean error, and its root-mean-square error in a change, were: density 1% low and 5% (45 cases); Young's modulus 18% low and 21% (29 cases); index 1% high and 3% (34 cases); dielectric constant κ 3% low and 37% (76 cases); Tauc gap 13% low and 23% (31 cases, and 1 with no value). Over amorphous materials of all sorts, they were 1% high and 2% for 50 bond lengths, and 1% high and 13% for 53 coordination numbers. No formation energy or thermal conductivity was compared.", "properties": {"density": {"bar": "met", "least_change_taken_as_resolved": "12%"}, "Young's modulus": {"bar": "missed, with an error in a change of 21% (23% among films), against a bar of 11% and 64% for predicting no change", "least_change_taken_as_resolved": "26%"}, "refractive index": {"bar": "missed, with an error in a change of 4.1% among films, against a bar of 3.5% and 19% for predicting no change", "least_change_taken_as_resolved": "7%"}, "dielectric constant κ": {"bar": "missed, with an error in a change of 37% (45% among films), against a bar of 15% and 90% for predicting no change", "least_change_taken_as_resolved": "57%"}, "Tauc gap": {"bar": "missed, with an error in a change of 23%, against a bar of 9% and 39% for predicting no change", "least_change_taken_as_resolved": "26%"}, "mean bond length": {"bar": "missed, with an error in a change of 2.7% among films, against a bar of 2% and 22% for predicting no change", "least_change_taken_as_resolved": "4%"}, "mean coordination number": {"bar": "missed, with an error in a change of 13% (15% among films), against a bar of 10% and 69% for predicting no change", "least_change_taken_as_resolved": "17%"}}}, "atoms_in_the_cell": {"Ga": 3, "Nb": 19, "O": 68, "Ta": 4, "Ti": 3}, "density_g_per_cm3": 4.726, "youngs_modulus_gpa": 51.25, "mean_coordination": 5.448, "mean_bond_length_angstrom": 1.944, "formation_energy_ev_per_atom": -2.822, "static_dielectric_constant": 19.132, "refractive_index": 2.121, "tauc_gap_ev": 4.327, "bulk_modulus_gpa": 32.132, "shear_modulus_gpa": 20.763, "electronic_dielectric_constant": 4.279, "hse06_gap_between_levels_at_gamma_ev": 4.171, "failures": [], "structure_from_the_learned_potential": {"cubic_cell_side_angstrom": 11.292, "positions_angstrom": {"Ga": [[2.209, 5.917, 2.528], [10.036, 1.555, 2.749], [1.674, 4.389, 0.035]], "Nb": [[9.119, 7.141, 6.283], [10.649, 10.495, 5.303], [1.045, 0.144, 0.957], [8.446, 0.041, 9.84], [9.577, 3.357, 11.011], [2.043, 7.839, 11.185], [7.645, 4.09, 2.183], [6.773, 0.81, 3.503], [6.133, 10.55, 0.797], [5.389, 6.346, 4.129], [4.078, 1.45, 5.481], [7.563, 10.417, 6.905], [10.751, 4.748, 4.145], [10.69, 9.437, 8.518], [3.501, 0.749, 10.106], [8.1, 7.821, 0.199], [2.245, 8.408, 5.432], [1.548, 2.091, 4.074], [5.774, 6.064, 7.265]], "O": [[1.954, 3.392, 7.65], [2.882, 8.85, 7.105], [1.011, 6.155, 10.87], [0.096, 3.399, 11.285], [6.75, 6.87, 10.603], [9.043, 11.259, 6.158], [5.457, 4.611, 8.422], [4.409, 2.262, 9.711], [8.54, 1.22, 3.698], [5.936, 1.637, 4.963], [5.028, 7.438, 8.524], [0.591, 8.274, 9.571], [0.389, 5.925, 3.182], [11.178, 2.983, 3.258], [6.446, 5.484, 2.777], [10.378, 8.558, 6.373], [8.745, 9.852, 8.456], [8.044, 9.632, 11.042], [8.534, 7.294, 4.583], [9.788, 4.811, 9.706], [7.48, 10.353, 2.301], [2.025, 7.548, 1.716], [4.175, 10.917, 5.143], [10.297, 5.55, 5.825], [5.681, 8.686, 0.85], [5.172, 7.485, 5.893], [9.203, 1.844, 9.993], [2.009, 1.204, 5.586], [6.833, 10.406, 4.803], [3.392, 2.546, 4.034], [1.684, 6.638, 5.556], [7.096, 0.583, 11.127], [1.824, 0.915, 2.464], [5.743, 5.127, 5.503], [1.093, 3.918, 5.14], [3.286, 8.801, 10.011], [4.298, 11.143, 0.158], [1.446, 9.702, 0.555], [7.6, 6.171, 7.25], [9.162, 2.721, 1.511], [3.72, 6.781, 11.236], [3.448, 11.1, 8.516], [9.728, 7.466, 8.42], [8.993, 4.539, 3.473], [2.847, 4.281, 9.959], [11.14, 0.72, 4.27], [10.408, 10.686, 9.922], [6.64, 2.599, 2.485], [8.226, 7.781, 2.039], [3.694, 5.957, 3.626], [7.303, 0.431, 8.401], [9.536, 9.691, 4.033], [7.76, 8.64, 6.57], [0.621, 5.761, 8.105], [4.248, 2.3, 7.099], [5.641, 9.626, 9.754], [0.985, 9.558, 4.751], [1.755, 1.131, 10.765], [5.548, 9.931, 6.98], [8.051, 4.56, 0.42], [0.133, 10.57, 7.269], [9.759, 7.186, 11.076], [10.587, 0.395, 1.402], [2.278, 4.341, 1.701], [3.622, 8.633, 4.243], [6.123, 8.207, 3.739], [5.403, 0.237, 2.284], [3.436, 5.327, 7.169]], "Ta": [[10.778, 6.391, 9.538], [4.353, 9.357, 8.398], [1.628, 5.011, 6.732], [3.738, 3.696, 8.454]], "Ti": [[7.942, 8.906, 3.471], [5.215, 9.297, 5.102], [5.103, 7.76, 10.609]]}}, "structure_relaxed_by_dft": {"cubic_cell_side_angstrom": 11.136, "positions_angstrom": {"Ga": [[2.025, 5.759, 2.64], [9.693, 1.532, 2.651], [1.633, 4.188, 0.123]], "Nb": [[9.132, 7.048, 6.291], [10.701, 10.517, 5.198], [0.543, 0.029, 0.411], [8.402, 0.071, 9.844], [9.343, 3.417, 10.894], [2.071, 7.685, 11.133], [7.364, 4.16, 2.206], [6.534, 0.941, 3.474], [6.059, 10.278, 0.831], [5.13, 6.373, 4.079], [3.704, 1.245, 5.348], [7.601, 10.371, 6.837], [10.458, 4.725, 4.035], [10.738, 9.287, 8.311], [3.491, 0.766, 10.005], [8.061, 7.606, 0.248], [2.393, 8.402, 5.273], [1.451, 2.13, 3.545], [5.778, 5.917, 7.157]], "O": [[1.702, 3.414, 7.427], [2.888, 8.657, 7.052], [1.044, 5.996, 10.826], [11.118, 3.31, 0.108], [6.749, 6.716, 10.362], [9.091, 0.086, 6.132], [5.327, 4.451, 8.216], [4.368, 2.254, 9.483], [8.288, 1.356, 3.778], [5.655, 1.474, 4.997], [4.987, 7.249, 8.455], [0.698, 8.19, 9.503], [0.137, 5.93, 3.002], [10.818, 3.072, 3.036], [6.162, 5.557, 2.647], [10.459, 8.503, 6.39], [8.911, 9.885, 8.393], [8.038, 9.428, 10.915], [8.67, 7.184, 4.58], [9.656, 4.781, 9.521], [7.487, 10.254, 2.29], [2.072, 7.411, 1.823], [3.905, 10.458, 5.105], [10.386, 5.445, 5.87], [5.737, 8.398, 0.928], [5.196, 7.436, 5.922], [9.054, 1.877, 9.859], [1.799, 1.145, 5.223], [6.867, 10.297, 4.826], [3.364, 2.337, 3.801], [1.667, 6.719, 5.323], [7.028, 0.548, 11.08], [1.451, 1.112, 2.019], [5.704, 5.117, 5.375], [1.082, 3.985, 4.8], [3.322, 8.615, 9.982], [4.32, 11.029, 0.232], [1.367, 9.558, 0.559], [7.618, 6.033, 7.163], [8.744, 2.69, 1.444], [3.706, 6.544, 0.026], [3.453, 10.878, 8.463], [9.652, 7.443, 8.376], [8.607, 4.468, 3.59], [2.682, 4.122, 9.795], [10.907, 0.842, 4.018], [10.539, 10.649, 9.987], [6.303, 2.635, 2.458], [8.238, 7.647, 2.085], [3.53, 5.609, 3.678], [7.226, 0.393, 8.397], [9.558, 9.614, 4.069], [7.826, 8.574, 6.598], [0.724, 5.871, 7.994], [3.901, 2.177, 6.931], [5.633, 9.421, 9.731], [1.15, 9.568, 4.577], [1.709, 1.159, 10.465], [5.575, 9.837, 6.959], [8.032, 4.813, 0.553], [0.359, 10.521, 7.175], [9.774, 7.116, 11.012], [10.105, 0.297, 1.344], [2.067, 4.093, 1.873], [3.835, 8.16, 4.075], [6.236, 8.107, 3.764], [5.266, 11.071, 2.433], [3.317, 5.244, 6.946]], "Ta": [[10.728, 6.314, 9.452], [4.368, 9.159, 8.305], [1.47, 5.016, 6.479], [3.53, 3.627, 8.213]], "Ti": [[7.96, 8.856, 3.433], [5.314, 9.191, 5.081], [5.083, 7.525, 10.505]]}}, "run_times": ["melt and quench on the learned potential PET-MAD-S 1.6 (with VASP's single points, to correct its pressure), 6 runs (97 to 104 atoms): 7,212 to 10,035 s each on 4 vCPUs (AMD EPYC).", "r²SCAN+rVV10 relaxation in VASP, 6 runs (97 to 104 atoms): 1,826 to 6,166 s each on 16 vCPUs (AMD EPYC).", "r²SCAN response to a field in VASP, 4 runs (97 to 101 atoms): 1,772 to 3,646 s each on 16 vCPUs (AMD EPYC, Intel Xeon).", "r²SCAN response to a field in VASP (again, by damped steps, as the Born charges had missed their sum rule), 3 runs (97 atoms): 3,433 to 6,212 s each on 16 vCPUs (AMD EPYC, Intel Xeon).", "r²SCAN+rVV10 force constants in VASP, 4 runs (97 to 101 atoms): 1,292 to 2,067 s each on 16 vCPUs (AMD EPYC, Intel Xeon).", "r²SCAN+rVV10 elastic constants in VASP, 5 runs (97 to 104 atoms): 2,087 to 3,314 s each on 16 vCPUs (AMD EPYC, Intel Xeon).", "HSE06 levels in VASP, 4 runs (97 to 101 atoms): 262 to 515 s each on 16 vCPUs (AMD EPYC, Intel Xeon).", "r²SCAN optical spectrum in VASP, 4 runs (97 to 101 atoms): 1,072 to 1,886 s each on 16 vCPUs (AMD EPYC).", "r²SCAN+rVV10 elastic constants in VASP, with no result: 2,626 s on 16 vCPUs (AMD EPYC)."]}